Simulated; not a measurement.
{"step": "CHCCHCHC* → CHCHC* + CHC*", "face": "Ir(100)", "about": "Part of a network of reactions for the thermal atomic layer deposition of Ir on itself. The slab was cut from the crystal at rev-vdW-DF2's lattice (a = 3.859 Å), and is 7.7 Å thick, with its lowest 60% of atoms held. In rev-vdW-DF2 its surface energy is 22% above that of the lowest face that was tried, (111). In rev-vdW-DF2's tests of this slab with Cl, CO and an adatom, a finer k-mesh than the energies' moved an energy of adsorption by up to 0.009 eV (0.5%), a wider cell (where the site was the same) by 0.02 eV (0.9%), and more held layers by 0.06 eV (3.3%), where the percentages are of those energies' mean size. This face is as it was cut. A real clean Ir(100) takes on a denser, nearly hexagonal top layer, which many adsorbates undo, and which wasn't calculated.", "method": "Plane-wave PAW DFT in our DFT code. rev-vdW-DF2 made the structures and vibrations, from starts that learned potentials proposed, and r²SCAN+rVV10, optB88-vdW and RPBE are single points on those structures. optB88-vdW is close kin to rev-vdW-DF2, so their agreement shows little, and RPBE has no dispersion, so it binds large fragments too weakly. A star marks what is adsorbed. Each fragment is alone in its cell on a clean face, where a film that grows is crowded and rough. Energies are electronic, with no zero-point energy unless they say so. The slab is Ir80, with its lowest 48 atoms held, in a cell of 1.19 nm² by 25 Å, with a dipole correction. Its k-mesh is 2×2 shifted for structures and 3×3 shifted for energies, which are extrapolated from a Gaussian smearing of 0.2 eV. Each energy had a search for lower electronic states. rev-vdW-DF2's also tested for a magnet, and the other methods have spin only where it found one. Wavenumbers are with the slab held still, so by the reduced mass the stretch of a bond to one of its atoms is too low, by up to about half where that atom is much the lighter. Reactants and products are each at their lowest found, and apart, from runs that aren't among those timed here. Atoms count as bonded within 1.22 times the sum of their covalent radii plus 0.1 Å, and hollows of different stacking aren't told apart.", "search": "The learned potential PET-MAD began 18 scans and 40 guesses with the bonds half made, and refined the lowest, which it also tried at 24 other places. Another learned potential climbed from 32 copies of the lowest tops. DFT tried 3 of the lowest paths, and a lower one may exist. Moves between sites and conformers are taken to be faster than the step. One calculator jumped between all these structures, which is the likely cause of any warning on its trajectory's energy.", "known_errors": ["Against 15 barriers of small molecules on Ru, Rh, Ir and NiAl, derived from measurements (three are those of functionals that match molecular beams, one of them RPBE), the mean absolute error was 0.41 eV (46% of the mean size) in rev-vdW-DF2, 0.50 (55%) in r²SCAN+rVV10, 0.35 (39%) in optB88-vdW and 0.16 (18%) in RPBE. On average rev-vdW-DF2 put the 7 from the gas 0.56 eV (77%) too low, the 5 splittings on the surface 0.29 eV (31%) too low and the 3 recombinations 0.28 eV (22%) too high. In rev-vdW-DF2, 29 differences between them of over 0.2 eV (0.87 on average) were 58% off, and 86% had the right sign. So rev-vdW-DF2 missed our pass mark (0.2 eV and 25%, with differences under 50% off and 85% right in sign). RPBE met it. Trends between faces are barely tested. No measured case had a halogen, a precursor or a large ligand, or was on Mo or a silicide.", "A random 162 steps were searched again on PET-MAD alone, about three times as hard and from another seed. In rev-vdW-DF2 its top was over 0.1 eV lower (about 14% of a typical barrier) in 24, and that much higher in 11. Only 10 of the lower ones were converged saddles that lead to the products, and those were at most 0.5 eV lower.", "As a test of the program alone, VASP made r²SCAN+rVV10 single points on the same structures for 1099 steps of smaller fragments without spin. Its barriers differed from our DFT code's by a mean 0.004 eV (0.6% of their mean size), and by at most 0.03."], "outcome": "The top is a saddle that was converged on DFT's forces, with a negative curvature along its mode. DFT relaxations from its two sides gave the structures before and after it. Those could stop at 0.05 eV/Å, so either may be a shelf and no true minimum.", "top_above_the_reactants_eV": {"rev-vdW-DF2": 1.71, "r²SCAN+rVV10": 1.8, "optB88-vdW": 1.64, "RPBE": 1.62, "range": "0.18 eV, 11% of their mean size (0.16 eV without RPBE)"}, "reaction_energy_eV": {"rev-vdW-DF2": 0.35, "r²SCAN+rVV10": 0.28, "optB88-vdW": 0.35, "RPBE": 0.32, "range": "0.07 eV, 22% of their mean size (0.07 eV without RPBE)", "signs": "agree"}, "rates": {"about": "By transition-state theory, at kT/h over the highest in free energy of the top and the two sides, with no tunnelling, diffusion or count of equivalent paths. Where two fragments meet, a constant is per site, and is to be multiplied by both coverages. The adsorbate's atoms vibrate harmonically on a rigid slab, with imaginary modes and those under 50 cm⁻¹ raised to that, which understates the entropy of what is loosely bound.", "°C": [200, 300, 400], "forward": {"rev-vdW-DF2_zero_point_change_to_the_top_eV": -0.11, "rev-vdW-DF2_prefactor_over_the_top_at_300_°C_per_s": "2.1e+13", "log10_rate_constant_per_s": {"rev-vdW-DF2": [-3.9, -0.8, 1.4], "r²SCAN+rVV10": [-4.8, -1.6, 0.7], "optB88-vdW": [-3.1, -0.2, 1.9], "RPBE": [-2.9, 0.0, 2.1], "range": [1.9, 1.6, 1.4], "range_without_RPBE": [1.7, 1.4, 1.2]}}, "backward": {"rev-vdW-DF2_zero_point_change_to_the_top_eV": -0.03, "rev-vdW-DF2_prefactor_over_the_top_at_300_°C_per_s": "8.7e+12", "log10_rate_constant_per_s": {"rev-vdW-DF2": [-1.2, 1.3, 3.1], "r²SCAN+rVV10": [-2.9, -0.1, 1.9], "optB88-vdW": [-0.5, 1.9, 3.6], "RPBE": [-0.6, 1.8, 3.5], "range": [2.4, 2.0, 1.7], "range_without_RPBE": [2.4, 2.0, 1.7]}}}, "in_rev-vdW-DF2": {"apart": {"CHCCHCHC*": "C to 2 Ir (×3); C to 1 Ir (×2)", "CHC*": "C to 2 Ir (×2)", "CHCHC*": "C to 2 Ir (×2); C to 1 Ir"}, "along_the_path": {"before": {"eV_against_the_top_on_the_structures_mesh": -1.6, "parting_C4–C6_Å": 1.44, "bonded": "C to 2 Ir (×3); C to 1 Ir (×2)"}, "top": {"eV_against_the_top_on_the_structures_mesh": 0.0, "parting_C4–C6_Å": 2.16, "bonded": "C to 2 Ir (×3); C to 1 Ir"}, "after": {"eV_against_the_top_on_the_structures_mesh": -0.77, "parting_C4–C6_Å": 3.04, "bonded": "C to 2 Ir (×3); C to 1 Ir; C to 3 Ir"}}, "at_the_top": {"bonds_to_the_slab_Å": {"C1–Ir(s)": [1.92, 1.97], "C4–Ir(s)": [2.05], "C6–Ir(s)": [1.96, 2.06], "C7–Ir(s)": [2.1, 2.11]}, "own_bonds_Å": {"C1–C2": 1.43, "C2–H3": 1.1, "C2–C4": 1.38, "C4–H5": 1.09, "C6–C7": 1.41, "C7–H8": 1.09}, "bader_charge_e": -0.71, "bader_charges_e": {"C1": -0.33, "C2": 0.01, "H3": 0.07, "C4": -0.13, "H5": 0.07, "C6": -0.26, "C7": -0.24, "H8": 0.1}, "work_function_eV": {"clean": 5.81, "with_it": 5.07}, "d_band_centre_of_the_bonded_atoms_when_clean_eV": -2.02, "largest_move_of_a_slab_atom_Å": 0.27, "wavenumbers_cm-1": "323i 151 220 292 365 387 397 453 461 503 530 641 681 688 854 958 1046 1131 1184 1257 1365 3029 3058 3068", "structure_Å": "C1 0.00 0.00 1.41; C2 0.53 0.72 2.53; H3 0.39 0.35 3.55; C4 1.21 1.88 2.23; H5 1.65 2.50 3.02; C6 -0.10 3.28 1.24; C7 -0.01 4.65 1.58; H8 0.00 5.11 2.57; Ir(s) -1.40 -0.35 0.15; Ir(s) 1.40 -0.40 0.08; Ir(s) 1.45 2.37 0.25; Ir(s) -1.40 2.41 0.06; Ir(s) -1.38 5.14 0.06; Ir(s) 1.38 5.12 0.07"}}, "run_times": ["a search for a fragment's poses with the learned potential PET-MAD (88 atoms): 757 s on 16 vCPUs (Intel Xeon).", "a search for a step's saddles with the learned potential PET-MAD (88 atoms): 1,577 s on 16 vCPUs (AMD EPYC).", "rev-vdW-DF2 search for a saddle and its ends in our DFT code, with the learned potential PET-MAD choosing the steps, 2 runs (88 atoms): 882 to 1,307 s each on 16 vCPUs (AMD EPYC).", "rev-vdW-DF2 relaxation of a slab in our DFT code (80 atoms): 58 s on 16 vCPUs (Intel Xeon).", "rev-vdW-DF2 single point on a slab in our DFT code, with a search for lower electronic states, 3 runs (80 to 88 atoms): 29 to 1,116 s each on 16 vCPUs (AMD EPYC, Intel Xeon).", "r²SCAN+rVV10 single point on a slab in our DFT code, with a search for lower electronic states, 2 runs (80 to 88 atoms): 193 to 312 s each on 16 vCPUs (AMD EPYC).", "optB88-vdW single point on a slab in our DFT code, with a search for lower electronic states, 2 runs (80 to 88 atoms): 49 to 66 s each on 16 vCPUs (AMD EPYC).", "RPBE single point on a slab in our DFT code, with a search for lower electronic states, 2 runs (80 to 88 atoms): 53 to 56 s each on 16 vCPUs (AMD EPYC).", "searches for saddles and their ends with a learned potential, and not DFT (88 atoms): 10 s on one shared H100.", "rev-vdW-DF2 force constants of an adsorbate by finite differences in our DFT code, 2 runs (88 atoms): 925 to 1,137 s each on 16 vCPUs (Intel Xeon)."]}